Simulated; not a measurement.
{"formula": "BaMg(CO3)2", "space_group": "R-3m", "property": "quasiparticle band gap", "method": {"name": "G₀W₀ from r²SCAN, without phonons or spin–orbit coupling, but for the values that name the coupling", "program": "dft", "known_error": "In our tests on 11 crystals to which it gave over 7 eV, G₀W₀ from r²SCAN missed the measured band gap by 0.45 eV on average and by up to 0.9, and was too wide in all five oxides and too narrow in three of four fluorides."}, "notes": ["For the gap with spin–orbit coupling, each band edge is moved as the coupling moves it in r²SCAN.", "Excitons absorb light below this gap: by some tens of meV in a covalent semiconductor, by up to several tenths of an eV in an oxide, and by 1 to 4 eV where molecular ions or separate groups, such as NO₂⁻ or VO₄³⁻, hold them.", "The DFT code gives the quasiparticle levels, and our own scripts extrapolate them in plane waves and k-points and interpolate them onto a denser mesh of k-points.", "Coordinates of k are in the reciprocal axes of the conventional cell."], "structure": {"cell": {"a": 5.034, "c": 16.578}, "sites": [["Ba", "3a", 0, 0, 0], ["Mg", "3b", 0, 0, 0.5], ["C", "6c", 0, 0, 0.2404], ["O", "18h", 0.1471, 0.8529, 0.2426]], "relaxed_in": "r²SCAN", "starting_structure": "a calculated one from the Materials Project"}, "values": {"band_gap_eV": 7.65, "gap_type": "indirect", "valence_top_at": "Γ", "conduction_bottom_at": "zone-boundary point k = (0, 0, 1.5)", "least_direct_gap_eV": 7.75, "least_direct_gap_at": "zone-boundary point k = (0, 0, 1.5)", "numerical_error_eV": 0.09, "quasiparticle_weight_at_valence_top": 0.8, "quasiparticle_weight_at_conduction_bottom": 0.86, "gap_between_the_same_states_in_r²SCAN_eV": 4.74, "gap_between_the_same_states_with_bare_exchange_eV": 15.1, "band_gap_with_spin_orbit_eV": 7.65, "least_direct_gap_with_spin_orbit_eV": 7.76}, "ground_state": {"method": "r²SCAN", "program": "dft", "energy_above_hull_meV_per_atom": 2, "band_gap_eV": 4.74, "magnetic_order": "none"}, "notes_on_the_results": {"notes": ["On 64 k-points, with the screening and the empty bands cut off at 100 eV, G₀W₀'s gap is an unconverged 6.96 eV. Extrapolating the mesh, from 32 and 64 points, changes that by 0.00 eV. Extrapolating the basis, by runs with harder PAW files and cutoffs of up to 400 eV on a coarser mesh, and by a remainder that is fitted to higher cutoffs in small cells, changes it by +0.68 eV. The numerical error is about ±0.09 eV, mostly from the basis.", "Leaving out phonons usually makes so wide a gap wider than the real one, but G₀W₀ itself can fall short here, and the two errors then partly cancel: against measured gaps with the phonons' narrowing removed, G₀W₀ from r²SCAN was 0.3 eV too narrow in MgO and 0.9 in LiF.", "Spin–orbit coupling changes r²SCAN's gap by under 0.02 eV."]}, "run_times": {"this_property": ["G₀W₀@r²SCAN quasiparticle energies with their ground state, 5 runs (10 atoms): from 6 s (4 k-points, 307 bands, 100 eV screening cutoff) to 17 s (4 k-points, 1,187 bands, 260 eV screening cutoff) on 4 vCPUs (AMD EPYC), summing to 62 s.", "G₀W₀@r²SCAN quasiparticle energies with their ground state (10 atoms, 4 k-points, 2,235 bands, 400 eV screening cutoff): 16 s on 16 vCPUs (AMD EPYC).", "r²SCAN single point with band energies (10 atoms, 108 k-points, bands at 7 k-points): 6 s on 4 vCPUs (AMD EPYC).", "r²SCAN+SOC single point with band energies (10 atoms, 108 k-points, with a search for the band edges over many further k-points): 7 s on 16 vCPUs (AMD EPYC).", "Together these used 11 vCPU-minutes."]}}